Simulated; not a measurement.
{"what": "The passage of one Y atom through graphene with a six-atom hole (one ring) whose 6 rim atoms are replaced by O.", "series": ["Metals through graphene with a six-atom hole (one ring) whose 6 rim atoms are replaced by O (the metal changes)", "Y through openings in graphene (the opening changes)"], "method": "Plane-wave PAW DFT in our DFT code, with a smooth cutoff about 540 eV, Gaussian smearing of 0.05 eV, a dipole correction and a search for lower electronic states at each minimum and top. Structures, and every value that names no other method, are from r²SCAN+rVV10 on a shifted 2×2 k-mesh, at its own lattice constant. The values of HSE06+rVV10, rev-vdW-DF2, RPBE are single points at those structures, and not their own minima or saddles. HSE06's rVV10 has our DFT code's own fitted damping. RPBE has no dispersion. Each value under energies includes the change that r²SCAN+rVV10 gave on a shifted 4×4 k-mesh. The periodic cell is neutral, with one guest, and the sheet free-standing, with no substrate, metal film or field. Energies are static, with no zero-point or thermal terms, and with collinear spin and no spin–orbit coupling.", "search": "The learned potential PET-MAD-S 1.6 proposed the structures: it dropped the atom on up to ten spots of each face (or of one, where they're alike) and put it at 16 random places in the sheet, all within 3.4 Å of the defect's middle. The minima and tops given here were then relaxed in r²SCAN+rVV10, with every atom free and the cell fixed, the tops by a climbing elastic band. The atom was also dropped into the widest channel in r²SCAN+rVV10 itself. The path is the lowest over all those hops, which may be joined through copies by symmetry. Hops that looked far lower than the highest weren't climbed. No path was tried on which the atom stays behind in place of one of the sheet's, so a lower route may exist.", "lab_check": "The barriers are unchecked, as we found no measured one for a metal's passage through a known opening. Against related measurements, mostly on supported sheets or bulk crystals, r²SCAN+rVV10 missed two of our marks. Taking a top under the free atom's energy plus 0.3 eV as passable, it gave 4 of 5 reported outcomes (3 of them inferred with DFT's help), but not the only one that was blocked, Au at bilayer silica. For K on graphene it gave a binding 46% (0.46 eV) stronger, and a height just over 7% lower, than those on graphite, against marks of 25% and 7%. It met our marks on 6 bond lengths in graphene's holes (1.2% off on average; 4 are EXAFS fits of N-doped carbon powders) and on adatoms' sites and magnetism (5 of 6 right, but not Co's site).", "known_errors": "The search can miss a lower path or minimum. A second one, with other random starts and twice the effort, moved 5 of 58 random cases' barriers by over 0.1 eV: one down by 0.4 eV (53%), and four up by 8 to 14%. Another learned potential led DFT to a barrier over 0.1 eV lower in 2 of 27 (by 4 to 5%), and to such a deeper minimum in 1 of 28 (by 7% of its binding). Cells about twice as large moved 10 barriers by 0.05 eV on average (1.5% of their mean, but 45% of the smallest), and their binding energies by up to 7%, though the cases that depend most on the k-mesh weren't among them. In 4 cases VASP, on the same structures, differed by up to 0.02 eV in the barrier (at most 8%) and up to 0.13 eV in the binding energy (29% of that one).", "definitions": "A minimum counts if the guest has pulled none of the sheet's atoms from its place and lies within 4.2 Å of the defect's axis, or else only where no other was found. A landing is the lowest such one that an atom dropped from that side relaxed into, which can lie within the sheet, or at which the proposed paths stopped at over 0.5 Å from the middle on that side, if the way from there has the same top. A barrier is the path's top over that landing, so it leaves out the energy to get away again afterwards. The binding energy is the free atom's and the empty sheet's, less that of the deepest minimum that counts, which needn't lie on the path. A height is over the sheet's middle plane, as that lies about the atom. The solid metal is hcp Y.", "empty_sheet": {"cell": "C60O6", "unstrained_lattice_constant_A": 2.455, "faces_are_alike": true, "widest_straight_channel_radius_to_the_nuclei_A": 2.83, "buckling_A": 0.0, "cell_moment_muB": {"r²SCAN+rVV10": 0.0, "HSE06+rVV10": 0.0, "rev-vdW-DF2": 0.0, "RPBE": 0.0}, "work_function_of_the_upper_face_eV": 4.06, "about": "This is the lowest form that was found from starts near the plain cut. One whose atoms have hopped to other sites could be lower.", "largest_move_as_the_opening_relaxed_A": 0.04}, "free_atom_moment_muB": {"r²SCAN+rVV10": 1.0, "HSE06+rVV10": 1.0, "rev-vdW-DF2": 1.0, "RPBE": 1.0}, "outcome": "From above the atom relaxes as far as it does from below, so no barrier was found on the way in. What holds it back is the depth of its minimum. In r²SCAN+rVV10 the opening holds the atom 0.8 eV more tightly than the perfect sheet does, so getting away costs more than passing.", "energies": {"barrier_from_above_eV": {"r²SCAN+rVV10": 0.0}, "binding_energy_eV": {"r²SCAN+rVV10": 2.56, "HSE06+rVV10": 2.09, "rev-vdW-DF2": 2.39, "RPBE": 1.61}, "deepest_minimum_over_the_solid_metal_eV": {"r²SCAN+rVV10": 1.77}, "deepest_minimum_over_an_adatom_on_the_perfect_sheet_eV": {"r²SCAN+rVV10": -0.82, "HSE06+rVV10": -0.4, "rev-vdW-DF2": -0.7, "RPBE": -0.66}}, "agreement": {"binding_energy": "The 4 functionals span 0.95 eV (37% of r²SCAN+rVV10's value), and agree on the sign."}, "landing_from_above": {"height_A": 0.0, "nearest_neighbours_A": {"O": [2.75, 2.75, 2.78, 2.79, 2.79, 2.8]}, "guest_hirshfeld_moment_muB": 1.41, "guest_bader_charge_e": 1.32, "largest_move_of_a_sheet_atom_A": 0.05, "cell_moment_muB": {"r²SCAN+rVV10": 1.7, "HSE06+rVV10": 1.93, "rev-vdW-DF2": 1.55, "RPBE": 1.62}, "about_the_moments": "On so coarse a k-mesh a hybrid can give a sheet with little or no gap a false moment.", "work_function_of_the_upper_face_eV": 3.18}, "structures": {"about": "Cartesian positions in Å, from r²SCAN+rVV10, of the guest and of 24 of the sheet's atoms about its way.", "cell": [[14.728, 0.0, 0.0], [-7.364, 12.755, 0.0], [0.0, 0.0, 14.0]], "empty": ["C -1.21 3.51 0.00", "O 0.00 2.83 0.00", "C 2.43 -2.80 0.00", "C 3.66 -3.53 0.00", "O 2.45 -1.41 0.00", "O 2.45 1.41 0.00", "C 3.64 0.70 0.00", "C 1.21 3.51 0.00", "C 2.43 2.80 0.00", "C 1.23 4.93 0.00", "C 3.64 -0.70 0.00", "C 4.89 -1.40 0.00", "C 4.89 1.40 0.00", "C 3.66 3.53 0.00", "C -3.64 0.70 0.00", "C -2.43 -2.80 0.00", "C -1.21 -3.51 0.00", "C -3.64 -0.70 0.00", "O -2.45 -1.41 0.00", "O -2.45 1.41 0.00", "C -2.43 2.80 0.00", "C 1.23 -4.93 0.00", "O 0.00 -2.83 0.00", "C 1.21 -3.51 0.00"], "landing_from_above": ["Y 0.03 0.01 0.00", "C -1.22 3.51 0.00", "O 0.00 2.79 0.00", "C 2.42 -2.81 0.00", "C 3.66 -3.52 0.00", "O 2.40 -1.39 0.00", "O 2.41 1.39 0.00", "C 3.65 0.70 0.00", "C 1.22 3.51 0.00", "C 2.42 2.81 0.00", "C 1.22 4.94 0.00", "C 3.65 -0.69 0.00", "C 4.88 -1.41 0.00", "C 4.88 1.41 0.00", "C 3.66 3.53 0.00", "C -3.65 0.69 0.00", "C -2.42 -2.81 0.00", "C -1.22 -3.51 0.00", "C -3.65 -0.70 0.00", "O -2.41 -1.39 0.00", "O -2.40 1.39 0.00", "C -2.42 2.81 0.00", "C 1.22 -4.94 0.00", "O 0.00 -2.79 0.00", "C 1.22 -3.51 0.00"]}, "run_times": ["relaxation with r²SCAN+rVV10 in our DFT code (2 atoms): 4 s on 8 vCPUs (AMD EPYC).", "starting structures, relaxed by the learned potential PET-MAD-S 1.6 (66 atoms): 47 s on 4 vCPUs (AMD EPYC).", "r²SCAN+rVV10 relaxations in our DFT code, with searches for lower electronic states, 7 runs (66 to 67 atoms): 65 to 456 s each on 16 vCPUs (AMD EPYC).", "a search for resting places and paths, by the learned potential PET-MAD-S 1.6 (67 atoms): 83 s on 8 vCPUs (AMD EPYC).", "single points in our DFT code, with searches for lower electronic states, by r²SCAN+rVV10, rev-vdW-DF2, RPBE, 3 runs (1 to 67 atoms): 76 to 1,025 s each on 16 vCPUs (AMD EPYC).", "HSE06+rVV10 single point in our DFT code, started from r²SCAN+rVV10's, with searches for lower electronic states, 3 runs (1 to 67 atoms): 15 to 72 s each on one H200.", "r²SCAN+rVV10 relaxation of the solid metal in our DFT code (2 atoms): 49 s on 8 vCPUs (AMD EPYC)."]}